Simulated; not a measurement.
{"formula": "SrCuSbSe3", "space_group": "P2_1/m", "property": "infrared spectrum", "method": {"name": "r²SCAN+rVV10, from the harmonic vibrations at Γ and the Born charges, with the response to a field in r²SCAN", "program": "dft", "known_error": "In our tests of r²SCAN on 200 measured infrared and Raman lines of 41 crystals, half of the frequencies were within 1.6% and nine in ten within 7%, soft ones worst, but no intensity was compared with a measurement."}, "notes": ["By symmetry, the optical modes are 12Ag + 6Bg, seen in Raman spectra alone; and 5Au + 10Bu, seen in infrared spectra alone.", "Only a few kinds of bond are examined in naming a mode's motion, so it may also stretch others.", "The lines are at their harmonic, transverse frequencies. Stability away from Γ wasn't calculated. Intensities are areas, averaged over directions and for a mole of the formula as it's written. A relative one has the largest as 100, and is null where symmetry forbids the line. Brackets give the direction of the field that is absorbed. Only the main shares of the kinetic energy are given.", "The values leave out spin–orbit coupling.", "The remaining notes are on the crystal's structure and ground state.", "r²SCAN+rVV10 puts Cu's and Ag's filled d levels too high, so such a compound's gap is typically 0.6 to 1.1 eV too narrow, and can close."], "values": {"infrared_active_lines": 15, "strongest_line_cm-1": 109, "its_intensity_km_per_mol": 522, "total_intensity_km_per_mol": 2257, "highest_polar_longitudinal_frequency_cm-1": 203, "lines": [{"frequency_cm-1": 42, "symmetry": "Bu (⊥ b)", "relative_intensity": 0, "raman_active": false, "kinetic_energy": "Se 47%, Cu 33%"}, {"frequency_cm-1": 46, "symmetry": "Ag", "relative_intensity": null, "raman_active": true, "kinetic_energy": "Sb 41%, Sr 29%, Se 28%"}, {"frequency_cm-1": 49, "symmetry": "Bg", "relative_intensity": null, "raman_active": true, "kinetic_energy": "Sb 97%"}, {"frequency_cm-1": 51, "symmetry": "Au (∥ b)", "relative_intensity": 78, "raman_active": false, "kinetic_energy": "Sb 74%"}, {"frequency_cm-1": 57, "symmetry": "Au (∥ b)", "relative_intensity": 40, "raman_active": false, "kinetic_energy": "Cu 53%, Se 42%"}, {"frequency_cm-1": 58, "symmetry": "Bg", "relative_intensity": null, "raman_active": true, "kinetic_energy": "Se 55%, Sr 36%"}, {"frequency_cm-1": 65, "symmetry": "Ag", "relative_intensity": null, "raman_active": true, "kinetic_energy": "Sr 36%, Se 31%, Sb 27%"}, {"frequency_cm-1": 79, "symmetry": "Bu (⊥ b)", "relative_intensity": 0, "raman_active": false, "kinetic_energy": "Cu 49%, Se 27%, Sb 20%"}, {"frequency_cm-1": 87, "symmetry": "Bg", "relative_intensity": null, "raman_active": true, "kinetic_energy": "Se 75%, Cu 24%"}, {"frequency_cm-1": 88, "symmetry": "Ag", "relative_intensity": null, "raman_active": true, "kinetic_energy": "Se 71%, Sb 20%"}, {"frequency_cm-1": 92, "symmetry": "Ag", "relative_intensity": null, "raman_active": true, "kinetic_energy": "Cu 55%, Se 24%, Sb 18%"}, {"frequency_cm-1": 96, "symmetry": "Bu (⊥ b)", "relative_intensity": 43, "raman_active": false, "kinetic_energy": "Sb 35%, Cu 22%, Sr 22%"}, {"frequency_cm-1": 99, "symmetry": "Au (∥ b)", "relative_intensity": 13, "raman_active": false, "kinetic_energy": "Se 58%, Cu 24%, Sr 18%", "motion": "stretches Cu–Se"}, {"frequency_cm-1": 105, "symmetry": "Ag", "relative_intensity": null, "raman_active": true, "kinetic_energy": "Se 37%, Cu 35%, Sr 25%"}, {"frequency_cm-1": 109, "symmetry": "Bu (⊥ b)", "relative_intensity": 100, "raman_active": false, "kinetic_energy": "Se 45%, Sr 34%, Sb 16%"}, {"frequency_cm-1": 115, "symmetry": "Bu (⊥ b)", "relative_intensity": 65, "raman_active": false, "kinetic_energy": "Sr 61%, Se 35%"}, {"frequency_cm-1": 116, "symmetry": "Ag", "relative_intensity": null, "raman_active": true, "kinetic_energy": "Cu 42%, Sr 29%, Se 24%"}, {"frequency_cm-1": 116, "symmetry": "Bg", "relative_intensity": null, "raman_active": true, "kinetic_energy": "Sr 55%, Se 26%, Cu 20%"}, {"frequency_cm-1": 122, "symmetry": "Au (∥ b)", "relative_intensity": 50, "raman_active": false, "kinetic_energy": "Sr 53%, Se 45%"}, {"frequency_cm-1": 127, "symmetry": "Ag", "relative_intensity": null, "raman_active": true, "kinetic_energy": "Sr 47%, Se 45%"}, {"frequency_cm-1": 133, "symmetry": "Bu (⊥ b)", "relative_intensity": 3, "raman_active": false, "kinetic_energy": "Se 70%, Sr 17%"}, {"frequency_cm-1": 136, "symmetry": "Au (∥ b)", "relative_intensity": 7, "raman_active": false, "kinetic_energy": "Se 96%"}, {"frequency_cm-1": 139, "symmetry": "Bg", "relative_intensity": null, "raman_active": true, "kinetic_energy": "Se 98%"}, {"frequency_cm-1": 146, "symmetry": "Ag", "relative_intensity": null, "raman_active": true, "kinetic_energy": "Se 66%, Cu 21%", "motion": "stretches Cu–Se"}, {"frequency_cm-1": 151, "symmetry": "Ag", "relative_intensity": null, "raman_active": true, "kinetic_energy": "Se 62%, Sr 24%"}, {"frequency_cm-1": 155, "symmetry": "Bu (⊥ b)", "relative_intensity": 2, "raman_active": false, "kinetic_energy": "Se 80%"}, {"frequency_cm-1": 159, "symmetry": "Bg", "relative_intensity": null, "raman_active": true, "kinetic_energy": "Cu 49%, Se 45%", "motion": "stretches Cu–Se"}, {"frequency_cm-1": 163, "symmetry": "Ag", "relative_intensity": null, "raman_active": true, "kinetic_energy": "Se 69%, Sb 28%"}, {"frequency_cm-1": 167, "symmetry": "Bu (⊥ b)", "relative_intensity": 11, "raman_active": false, "kinetic_energy": "Se 96%"}, {"frequency_cm-1": 169, "symmetry": "Ag", "relative_intensity": null, "raman_active": true, "kinetic_energy": "Se 80%", "motion": "stretches Cu–Se"}, {"frequency_cm-1": 171, "symmetry": "Bu (⊥ b)", "relative_intensity": 4, "raman_active": false, "kinetic_energy": "Se 52%, Cu 36%", "motion": "stretches Cu–Se"}, {"frequency_cm-1": 180, "symmetry": "Bu (⊥ b)", "relative_intensity": 16, "raman_active": false, "kinetic_energy": "Sb 51%, Se 34%"}, {"frequency_cm-1": 188, "symmetry": "Ag", "relative_intensity": null, "raman_active": true, "kinetic_energy": "Se 62%, Sb 27%"}]}, "structure": {"cell": {"a": 8.588, "b": 4.071, "c": 8.912, "beta": 103.3}, "sites": [["Sr", "2e", 0.1812, 0.25, 0.2443], ["Cu", "2e", 0.0721, 0.25, 0.5773], ["Sb", "2e", 0.6677, 0.25, 0.158], ["Se", "2e", 0.1061, 0.25, 0.8689], ["Se", "2e", 0.5652, 0.25, 0.8278], ["Se", "2e", 0.7793, 0.25, 0.4837]], "relaxed_in": "r²SCAN+rVV10", "starting_structure": "a calculated one from the Alexandria database"}, "ground_state": {"method": "r²SCAN+rVV10", "program": "dft", "energy_above_hull_meV_per_atom": 49, "magnetic_order": "none"}, "notes_on_the_results": {"notes": ["The Born charges, as means over directions and each element's atoms, are 3.05 for Sr, 0.75 for Cu, 5.25 for Sb and −3.02 for Se. A line's dipole needn't follow from the mean Born charges, since their principal values run from 2.54 to 3.97 for Sr, from 0.27 to 1.02 for Cu, from 2.37 to 6.95 for Sb and from −4.46 to −1.23 for Se."]}, "run_times": {"this_property": ["r²SCAN+rVV10 finite-difference Γ-point phonons with their ground state (12 atoms, 72 k-points): 3.3 min on 16 vCPUs (Intel Xeon).", "r²SCAN DFPT permittivity and Born charges with their ground state (12 atoms, 72 k-points, 468-point k-mesh for the density and further k-points of its own for the field's response): 3.7 min on 16 vCPUs (AMD EPYC).", "Together these used 1.9 vCPU-hours."]}}